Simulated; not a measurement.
{"formula": "Au14ZnGa", "space_group": "Cmmm", "property": "orbital make-up of the electronic states", "method": {"name": "r²SCAN, with Löwdin's projections of the states", "program": "our DFT code", "known_error": "In our tests on 61 crystals, our DFT code and VASP agreed within 0.05 eV on a centre and 1 point on a share nine times in ten, but another choice of orbitals often changes a share by 10 to 60% of itself, and typically moves a centre by 0.1 eV, or by 0.3 for an early metal's d and 0.7 for a metal's p."}, "notes": ["Our DFT code projects the states on free atoms' orbitals, made orthogonal by Löwdin's method, and our own script averages over energy, so counts and shares are approximate.", "A shell's centre is the mean energy of the middle 80% of its filled states, over all its element's atoms, and its marks are the means around their 10% and 90% points. Its count includes its share of the bonds, so a formally empty shell has one too.", "In our tests against measurement (in arXiv:1505.05245 and arXiv:2007.11150), r²SCAN put the d states of Zn and Cd 1.6 to 3.2 eV too high.", "Energies are from the Fermi level, and states are counted down to −12 eV, or −17 for Zn 3d, Ga 4s and Ga 4p. A shell may have gaps between its marks, so its centre is a mean and needn't be a level. Weight in a distant band can pull a mark far out, and the centre too.", "Densities of states are of both spins, and are converged to about 5%, except beside narrow peaks and in dips. Those at the Fermi level are averaged over about 0.1 eV, so beside a steep edge they take in its tail.", "These states are calculated without spin–orbit coupling, which would split Au 5d."], "caution": "Some of these results are doubtful; see the notes after them.", "structure": {"cell": {"a": 8.099, "b": 8.311, "c": 8.181}, "sites": [["Au", "2a", 0, 0, 0], ["Au", "2b", 0.5, 0, 0], ["Au", "4e", 0.25, 0.25, 0], ["Au", "4f", 0.25, 0.25, 0.5], ["Au", "8n", 0, 0.2527, 0.255], ["Au", "8o", 0.249, 0, 0.2595], ["Zn", "2c", 0.5, 0, 0.5], ["Ga", "2d", 0, 0, 0.5]], "relaxed_in": "r²SCAN", "starting_structure": "a calculated one from the Alexandria database"}, "values": {"filled_shells": {"Au 5d": {"electrons_per_atom": 9.8, "centre_eV": -4.51, "lower_mark_eV": -6.5, "upper_mark_eV": -2.5}, "Zn 3d": {"electrons_per_atom": 10.0, "centre_eV": -7.85, "lower_mark_eV": -8.0, "upper_mark_eV": -6.9}, "Ga 4s": {"electrons_per_atom": 1.4, "centre_eV": -6.75, "lower_mark_eV": -9.7, "upper_mark_eV": -1.2}, "Ga 4p": {"electrons_per_atom": 2.5, "centre_eV": -4.44, "lower_mark_eV": -7.8, "upper_mark_eV": -0.5}}, "states_at_the_fermi_level_per_eV_per_atom": 0.32, "mean_states_per_eV_per_atom_in_ranges_from_the_fermi_level": {"−1.5 to 0 eV": 0.27, "−0.3 to 0 eV": 0.32, "0 to 0.3 eV": 0.3, "0 to 1.5 eV": 0.28}, "shares_at_the_fermi_level_percent": {"Au 5d": 29, "Ga 4p": 11, "Ga 4s": 3, "the rest": 57}, "states_at_the_fermi_level_per_eV_per_atom_of_its_element": {"Au 5d": 0.11, "Zn 3d": 0.004, "Ga 4s": 0.14, "Ga 4p": 0.54}}, "ground_state": {"method": "r²SCAN", "program": "our DFT code", "energy_above_hull_meV_per_atom": 26, "magnetic_order": "none"}, "notes_on_the_results": {"notes": ["Within 1.5 eV of the Fermi level the density of states, per eV and atom and averaged over about 0.1 eV, is highest (0.34) at the lower end of that range. Within 1.5 eV of the Fermi level it is lowest (0.19) at −0.85 eV.", "The rest of the states lies in shells that aren't named, such as most elements' outer s, or in no orbital, as between the atoms. At the Fermi level it is so large that the named shells are a poor description. Most metals' empty p shells aren't projected on, so their neighbours' counts and shares take in part of that weight.", "The remaining notes are on the crystal's structure and ground state.", "The crystal's relaxation began in space group Amm2 with 16 atoms in the primitive cell, and ended within 0.03 Å of the higher symmetry of space group Cmmm."]}, "run_times": {"this_property": ["Our DFT code, r²SCAN single point with density of states (16 atoms, 180 k-points, 1,152-point k-mesh for the density of states): 2.8 min on 16 vCPUs (Intel Xeon)."]}}